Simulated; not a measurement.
{"formula": "NiSi", "space_group": "Pnma", "property": "the thermal expansion, the Grüneisen parameter, and the volume and bulk modulus when warm", "method": {"name": "quasi-harmonic phonons, starting from the crystal as relaxed in r²SCAN", "program": "The DFT code; the learned potential PET-OMAD; the learned potential PET-MAD; the learned potential PET-OMat", "settings": {"functional": "PBEsol", "axes": false}, "run_in": "PBEsol", "by_quantity": ["bulk modulus: PBEsol, Reuss's bound at 300 K, on the crystal relaxed again in that", "Grüneisen parameter: PBEsol, quasi-harmonic to first order, at 300 K, on the crystal relaxed again in that", "heat capacity: PBEsol, quasi-harmonic to first order, at constant pressure, with the electrons' part, if any, at 300 K, on the crystal relaxed again in that", "linear thermal expansion: PBEsol, quasi-harmonic to first order, at 300 K, on the crystal relaxed again in that; a mean over directions", "mean linear thermal expansion: PBEsol, quasi-harmonic to first order, on the crystal relaxed again in that; a mean over directions"], "in_general": "Phonons at a few wavevectors are calculated with the crystal pulled and pushed, after relaxing it in the chosen functional. Grüneisen's relation gives the expansion, at the volume of 0 K. Further anharmonicity and magnetic disorder are left out. For 50 simple crystals at 300 K, PBEsol and r²SCAN were typically 5–10% off measurement, and one time in ten a quarter off (Adachi, 2009; Corruccini and Gniewek, 1961; others). The DFT code gives the forces and stresses. Our own scripts take the compliance and the phonons by finite differences, and sum over the modes. Learned potentials, on structures that they relaxed, usually guide the choice of wavevectors and swelling.", "caveats": ["Learned potentials only chose its wavevectors and screened its stability.", "This first-order formula was chosen here over the full quasi-harmonic one because it matched measured expansions better, and this crystal may have been among those compared."]}, "structure": {"cell": {"a": 5.105, "b": 3.353, "c": 5.559}, "sites": [["Ni", "4c", 0.0079, 0.25, 0.1888], ["Si", "4c", 0.1787, 0.25, 0.584]], "relaxed_in": "r²SCAN", "starting_structure": "a measured one from the Crystallography Open Database"}, "values": {"mean_linear_thermal_expansion_at_300_K_by_PBEsol_in_10⁻⁶/K": 9.3, "mean_linear_thermal_expansion_from_300_to_1000_K_by_PBEsol_in_10⁻⁶/K": 10.4, "mean_Grüneisen_parameter_at_300_K_by_PBEsol": 1.62, "thermal_pressure_coefficient_at_300_K_by_PBEsol_in_MPa/K": 4.96, "Reuss_bulk_modulus_at_300_K_by_PBEsol_in_GPa": "174.0 (and 181.2 at 0 K without vibrations)", "heat_capacity_at_constant_pressure_at_300_K_by_PBEsol_in_J/(K·mol_of_atoms)": 22.2, "volume_at_300_K_with_vibrations_by_PBEsol_in_Å³_per_atom": "11.93 (and 11.80 without them)", "mean_linear_thermal_expansion_at_300_K_in_the_full_quasi-harmonic_approximation_by_PBEsol_in_10⁻⁶/K": 9.7, "share_of_the_positive_part_of_the_expansion_at_300_K_that_modes_with_a_negative_Grüneisen_parameter_cancel_by_PBEsol_in_%": 0}, "notes_on_the_results": {"notes": ["Thermal expansion, quasi-harmonic to first order, in the DFT code with PBEsol, after relaxing the crystal again in that method, to 11.80 Å³ per atom. The calculation is without spin, as the crystal had no moments in r²SCAN. The phonons are frozen waves at 4 special wavevectors, in supercells of up to 16 atoms, with the crystal pulled and pushed by up to 0.8%. The wavevectors were chosen by the learned potentials PET-OMAD and PET-MAD, which give 9.5 and 9.7 × 10⁻⁶/K for the mean coefficient, on structures that the potentials relaxed and DFT didn't. In our tests such a set typically missed a denser one's mean coefficient by 1%, and one time in ten by 4%.", "At 300 K the mean linear coefficient is 9.3 × 10⁻⁶/K. The mean coefficient is 4.0 at 100 K, 7.9 at 200 K, 10.0 at 400 K, 10.3 at 500 K, 10.6 at 700 K, 10.8 at 1000 K and 11.0 at 1300 K, and averages 10.4 from 300 to 1000 K. The modes and the stiffness are kept as at 0 K, so a real crystal's coefficient usually rises further when hot.", "At 300 K the coefficient is the mean Grüneisen parameter, 1.62, times the heat capacity, 3.06 J/(K cm³), over three times the bulk modulus, 177.2 GPa by Reuss's bound, all at the volume that zero-point motion gives at 0 K. The first two multiply to the thermal pressure coefficient, by which the pressure rises at fixed volume: 4.96 MPa/K. The full quasi-harmonic approximation, which lets the crystal soften as it swells and here, as a simplification, takes each frequency as a straight line in the strain, gives 9.7 × 10⁻⁶/K, which is no surer.", "The lowest third of the modes, at 157 cm⁻¹ on average and with 76% of their kinetic energy on Ni, have a Grüneisen parameter of 1.44, and add 3.0 × 10⁻⁶/K to the mean coefficient. For the middle third (257 cm⁻¹, 55% on Ni) those are 1.74 and 3.3, and for the highest (371 cm⁻¹, 81% on Si) 1.72 and 2.9. In our test, a finer set of wavevectors typically moved such a parameter by under 0.1, but by up to 0.4, and a frequency by up to 6%. The electrons add 0.1 × 10⁻⁶/K to the mean coefficient. No mode at these wavevectors has a negative Grüneisen parameter.", "Zero-point motion changes the static crystal's volume by +0.61%, and warming to 300 K by a further +0.49%, which makes 11.93 Å³ per atom. That takes the bulk modulus from the static crystal's 181.2 GPa to 174.0. The heat capacity at 300 K is 21.9 J/(K·mol of atoms) at constant volume, and 22.2 at constant pressure. Of each, 0.2 is the electrons'.", "The calculated modes' frequencies follow, in cm⁻¹ at the volume of 0 K, with each one's Grüneisen parameter under an even pressure in brackets. At q = (0, 0, 1/2), which stands for 25.0% of the zone: 2 × 110 (1.49), 2 × 128 (1.31), 2 × 176 (1.87), 2 × 188 (2.39), 2 × 216 (1.61), 2 × 236 (1.38), 2 × 298 (1.65), 2 × 314 (1.85), 2 × 320 (1.87), 2 × 345 (2.15), 2 × 382 (1.41), 2 × 406 (1.45). At q = (1/2, 0, 1/2), which stands for 25.0% of the zone: 2 × 133 (1.71), 2 × 154 (1.52), 2 × 155 (1.03), 2 × 160 (2.37), 2 × 230 (1.62), 2 × 232 (1.94), 2 × 295 (1.59), 2 × 314 (1.78), 2 × 320 (1.99), 2 × 340 (2.10), 2 × 380 (1.41), 2 × 401 (1.43). At q = (0, 1/2, 1/2), which stands for 25.0% of the zone: 2 × 118 (0.11), 2 × 145 (1.69), 2 × 194 (1.85), 2 × 201 (1.02), 2 × 213 (1.70), 2 × 243 (1.94), 2 × 260 (1.62), 2 × 289 (1.77), 2 × 356 (1.82), 2 × 381 (1.71), 2 × 389 (1.67), 2 × 396 (1.58). At q = (1/2, 1/2, 1/2), which stands for 25.0% of the zone: 4 × 138 (1.04), 4 × 183 (1.33), 4 × 206 (1.86), 4 × 278 (1.83), 4 × 369 (1.67), 4 × 391 (1.71). Here q is in the reciprocal axes of the conventional cell.", "In DFT the crystal is stable at the wavevectors that were calculated, near the volume that zero-point motion gives it, and hasn't been tested elsewhere. The electrons are smeared by 0.25 eV, which can hide an instability that comes from states near the Fermi level. The crystal is stable throughout the zone in the learned potentials PET-OMAD, PET-MAD and PET-OMat, on structures that the potentials relaxed and DFT didn't. Left out are defects, melting and other changes of phase, and any anharmonicity beyond the modes' shift with strain."], "on_the_method": {"caveats": ["The wavevectors were chosen by the learned potentials PET-OMAD and PET-MAD, which give 9.5 and 9.7 × 10⁻⁶/K for the mean coefficient, on structures that the potentials relaxed and DFT didn't. In our tests such a set typically missed a denser one's mean coefficient by 1%, and one time in ten by 4%.", "For the middle third (257 cm⁻¹, 55% on Ni) those are 1.74 and 3.3, and for the highest (371 cm⁻¹, 81% on Si) 1.72 and 2.9. In our test, a finer set of wavevectors typically moved such a parameter by under 0.1, but by up to 0.4, and a frequency by up to 6%."]}}, "run_times": {"this_calculation": ["PBEsol single point, 48 runs: from 2 s (8 atoms, 90 k-points) to 53 s (16 atoms, 160 k-points) on 4 vCPUs (Intel Xeon), summing to 27 min.", "PBEsol relaxation (8 atoms, 400 k-points, 6 steps): 31 s on 4 vCPUs (Intel Xeon).", "The learned potential PET-OMAD, relaxation, and quasi-harmonic phonons in supercells (8-atom unit cell): 75 s on 4 vCPUs (AMD EPYC).", "The learned potential PET-MAD, relaxation, and quasi-harmonic phonons in supercells (8-atom unit cell): 1.9 min on 4 vCPUs (AMD EPYC).", "The learned potential PET-OMat, relaxation, and quasi-harmonic phonons in supercells (8-atom unit cell): 73 s on 4 vCPUs (AMD EPYC).", "Together these used 2.1 vCPU-hours."]}}